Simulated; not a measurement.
{"series": "Ions by the loss of L from SnCl4L (L neutral), in the gas", "what_changes": "the ligand L", "about": "These values are gathered from the members' own records, and the series may have further members that aren't given here. A pair of members is compared in the methods that have both. The methods disagree on it if two put it in opposite orders, each by more than any stated margin, and it's otherwise too close to tell if one is within that margin. Signs are counted likewise. A percentage is null where the mean size is within the margin. Agreement between methods doesn't show that they're right.", "quantities": [{"quantity": "the threshold at 0 K of dissociative ionisation, in eV", "methods_and_checks": ["A threshold is the least energy that an electron has to bring for the parts at rest, with no barrier or resonance calculated, and a negative one means that the step gives out energy. Single points in PySCF, in a triple-zeta basis with diffuse functions (quadruple zeta for CCSD(T)), on ωB97X-D3(BJ) structures, with a shared spin–orbit shift and, unless the value is vertical, zero-point energy. A member may never have been made. Each ion has the lowest form that any start reached. Other isomers weren't searched for, and may lie lower. The check that follows covers only the members that are marked as within it. On 16 measured thresholds of dissociative ionisation (of halomethanes, three hydrides and three carbonyls), ωB97M-V is off by a mean of 0.25 eV (2.1%), which passes the limit of 3% that was set beforehand, as do its trends."], "members": [{"member": "e⁻ + SnCl4(PH3) → SnCl4⁺ + PH3 + 2 e⁻ (L = PH3, phosphine)", "ωB97M-V": 11.32, "PBE0-D3(BJ)": 11.23, "r²SCAN-D4": 11.14, "B2GP-PLYP-D3(BJ)": 11.4, "CCSD(T)": 11.4}, {"member": "e⁻ + SnCl4(PMe3) → SnCl4⁺ + PMe3 + 2 e⁻ (L = PMe3, trimethylphosphine)", "ωB97M-V": 12.13, "PBE0-D3(BJ)": 12.08, "r²SCAN-D4": 11.99, "B2GP-PLYP-D3(BJ)": 12.25}, {"member": "e⁻ + SnCl4(NH3) → SnCl4⁺ + NH3 + 2 e⁻ (L = NH3, ammine)", "ωB97M-V": 11.88, "PBE0-D3(BJ)": 11.69, "r²SCAN-D4": 11.66, "B2GP-PLYP-D3(BJ)": 11.86, "CCSD(T)": 11.95}, {"member": "e⁻ + SnCl4(NHMe2) → SnCl4⁺ + HNMe2 + 2 e⁻ (L = NHMe2, dimethylamine)", "ωB97M-V": 12.11, "PBE0-D3(BJ)": 11.9, "r²SCAN-D4": 11.87, "B2GP-PLYP-D3(BJ)": 12.13}, {"member": "e⁻ + SnCl4(NMe3) → SnCl4⁺ + NMe3 + 2 e⁻ (L = NMe3, trimethylamine)", "ωB97M-V": 12.07, "PBE0-D3(BJ)": 11.85, "r²SCAN-D4": 11.8, "B2GP-PLYP-D3(BJ)": 12.12}, {"member": "e⁻ + SnCl4(py) → SnCl4⁺ + pyridine + 2 e⁻ (L = py, pyridine)", "ωB97M-V": 11.93, "PBE0-D3(BJ)": 11.74, "r²SCAN-D4": 11.71, "B2GP-PLYP-D3(BJ)": 11.99}, {"member": "e⁻ + SnCl4(NCMe) → SnCl4⁺ + MeCN + 2 e⁻ (L = NCMe, acetonitrile)", "ωB97M-V": 11.56, "PBE0-D3(BJ)": 11.36, "r²SCAN-D4": 11.31, "B2GP-PLYP-D3(BJ)": 11.56}, {"member": "e⁻ + SnCl4(OH2) → SnCl4⁺ + H2O + 2 e⁻ (L = OH2, aqua)", "ωB97M-V": 11.55, "PBE0-D3(BJ)": 11.32, "r²SCAN-D4": 11.31, "B2GP-PLYP-D3(BJ)": 11.49, "CCSD(T)": 11.6}, {"member": "e⁻ + SnCl4(OMe2) → SnCl4⁺ + Me2O + 2 e⁻ (L = OMe2, dimethyl ether)", "ωB97M-V": 11.66, "PBE0-D3(BJ)": 11.4, "r²SCAN-D4": 11.38, "B2GP-PLYP-D3(BJ)": 11.66}, {"member": "e⁻ + SnCl4(thf) → SnCl4⁺ + THF + 2 e⁻ (L = thf, tetrahydrofuran)", "ωB97M-V": 11.85, "PBE0-D3(BJ)": 11.57, "r²SCAN-D4": 11.56, "B2GP-PLYP-D3(BJ)": 11.85}, {"member": "e⁻ + SnCl4(SMe2) → SnCl4⁺ + Me2S + 2 e⁻ (L = SMe2, dimethyl sulfide)", "ωB97M-V": 11.75, "PBE0-D3(BJ)": 11.62, "r²SCAN-D4": 11.56, "B2GP-PLYP-D3(BJ)": 11.8}], "agreement": {"margin": 0.05, "all methods": {"on_each_member's_sign": {"agree": 11, "disagree": 0}, "on_each_pair's_order": {"agree": 48, "disagree": 0, "too_close_to_tell": 7}}, "PBE0-D3(BJ) against ωB97M-V": {"on_each_member's_sign": {"agree": 11, "disagree": 0}, "on_each_pair's_order": {"agree": 48, "disagree": 0, "too_close_to_tell": 7}, "mean_difference": -0.186, "mean_absolute_difference_as_percent_of_the_mean_size": 1.6, "mean_absolute_difference_in_changes_between_members_as_percent_of_their_mean_size": 26.0}, "r²SCAN-D4 against ωB97M-V": {"on_each_member's_sign": {"agree": 11, "disagree": 0}, "on_each_pair's_order": {"agree": 49, "disagree": 0, "too_close_to_tell": 6}, "mean_difference": -0.229, "mean_absolute_difference_as_percent_of_the_mean_size": 1.9, "mean_absolute_difference_in_changes_between_members_as_percent_of_their_mean_size": 17.3}, "B2GP-PLYP-D3(BJ) against ωB97M-V": {"on_each_member's_sign": {"agree": 11, "disagree": 0}, "on_each_pair's_order": {"agree": 49, "disagree": 0, "too_close_to_tell": 6}, "mean_difference": 0.0273, "mean_absolute_difference_as_percent_of_the_mean_size": 0.4, "mean_absolute_difference_in_changes_between_members_as_percent_of_their_mean_size": 19.2}, "CCSD(T) against ωB97M-V": {"on_each_member's_sign": {"agree": 3, "disagree": 0}, "on_each_pair's_order": {"agree": 3, "disagree": 0}, "mean_difference": 0.0667, "mean_absolute_difference_as_percent_of_the_mean_size": 0.6, "mean_absolute_difference_in_changes_between_members_as_percent_of_their_mean_size": 5.4}}}, {"quantity": "the threshold at 0 K of dissociative attachment, with the electron on what remains, in eV", "methods_and_checks": ["A threshold is the least energy that an electron has to bring for the parts at rest, with no barrier or resonance calculated, and a negative one means that the step gives out energy. Single points in PySCF, in a triple-zeta basis with diffuse functions (quadruple zeta for CCSD(T)), on ωB97X-D3(BJ) structures, with a shared spin–orbit shift and, unless the value is vertical, zero-point energy. A member may never have been made. Each ion has the lowest form that any start reached. Other isomers weren't searched for, and may lie lower. Thresholds of attachment aren't checked against measurements."], "members": [{"member": "e⁻ + SnCl4(PH3) → SnCl4⁻ + PH3 (L = PH3, phosphine)", "ωB97M-V": -2.38, "PBE0-D3(BJ)": -2.34, "r²SCAN-D4": -2.45, "B2GP-PLYP-D3(BJ)": -2.3, "CCSD(T)": -2.3}, {"member": "e⁻ + SnCl4(PMe3) → SnCl4⁻ + PMe3 (L = PMe3, trimethylphosphine)", "ωB97M-V": -1.57, "PBE0-D3(BJ)": -1.48, "r²SCAN-D4": -1.6, "B2GP-PLYP-D3(BJ)": -1.45}, {"member": "e⁻ + SnCl4(NH3) → SnCl4⁻ + NH3 (L = NH3, ammine)", "ωB97M-V": -1.82, "PBE0-D3(BJ)": -1.87, "r²SCAN-D4": -1.93, "B2GP-PLYP-D3(BJ)": -1.85, "CCSD(T)": -1.75}, {"member": "e⁻ + SnCl4(NHMe2) → SnCl4⁻ + HNMe2 (L = NHMe2, dimethylamine)", "ωB97M-V": -1.59, "PBE0-D3(BJ)": -1.66, "r²SCAN-D4": -1.72, "B2GP-PLYP-D3(BJ)": -1.57}, {"member": "e⁻ + SnCl4(NMe3) → SnCl4⁻ + NMe3 (L = NMe3, trimethylamine)", "ωB97M-V": -1.63, "PBE0-D3(BJ)": -1.72, "r²SCAN-D4": -1.79, "B2GP-PLYP-D3(BJ)": -1.58}, {"member": "e⁻ + SnCl4(py) → SnCl4⁻ + pyridine (L = py, pyridine)", "ωB97M-V": -1.77, "PBE0-D3(BJ)": -1.83, "r²SCAN-D4": -1.88, "B2GP-PLYP-D3(BJ)": -1.71}, {"member": "e⁻ + SnCl4(NCMe) → SnCl4⁻ + MeCN (L = NCMe, acetonitrile)", "ωB97M-V": -2.13, "PBE0-D3(BJ)": -2.21, "r²SCAN-D4": -2.28, "B2GP-PLYP-D3(BJ)": -2.14}, {"member": "e⁻ + SnCl4(OH2) → SnCl4⁻ + H2O (L = OH2, aqua)", "ωB97M-V": -2.15, "PBE0-D3(BJ)": -2.25, "r²SCAN-D4": -2.28, "B2GP-PLYP-D3(BJ)": -2.21, "CCSD(T)": -2.11}, {"member": "e⁻ + SnCl4(OMe2) → SnCl4⁻ + Me2O (L = OMe2, dimethyl ether)", "ωB97M-V": -2.03, "PBE0-D3(BJ)": -2.16, "r²SCAN-D4": -2.21, "B2GP-PLYP-D3(BJ)": -2.05}, {"member": "e⁻ + SnCl4(thf) → SnCl4⁻ + THF (L = thf, tetrahydrofuran)", "ωB97M-V": -1.85, "PBE0-D3(BJ)": -2.0, "r²SCAN-D4": -2.03, "B2GP-PLYP-D3(BJ)": -1.85}, {"member": "e⁻ + SnCl4(SMe2) → SnCl4⁻ + Me2S (L = SMe2, dimethyl sulfide)", "ωB97M-V": -1.95, "PBE0-D3(BJ)": -1.94, "r²SCAN-D4": -2.03, "B2GP-PLYP-D3(BJ)": -1.9}], "agreement": {"margin": 0.05, "all methods": {"on_each_member's_sign": {"agree": 11, "disagree": 0}, "on_each_pair's_order": {"agree": 47, "disagree": 1, "too_close_to_tell": 7}}, "PBE0-D3(BJ) against ωB97M-V": {"on_each_member's_sign": {"agree": 11, "disagree": 0}, "on_each_pair's_order": {"agree": 48, "disagree": 1, "too_close_to_tell": 6}, "mean_difference": -0.0536, "mean_absolute_difference_as_percent_of_the_mean_size": 4.2, "mean_absolute_difference_in_changes_between_members_as_percent_of_their_mean_size": 27.4}, "r²SCAN-D4 against ωB97M-V": {"on_each_member's_sign": {"agree": 11, "disagree": 0}, "on_each_pair's_order": {"agree": 49, "disagree": 0, "too_close_to_tell": 6}, "mean_difference": -0.121, "mean_absolute_difference_as_percent_of_the_mean_size": 6.4, "mean_absolute_difference_in_changes_between_members_as_percent_of_their_mean_size": 18.1}, "B2GP-PLYP-D3(BJ) against ωB97M-V": {"on_each_member's_sign": {"agree": 11, "disagree": 0}, "on_each_pair's_order": {"agree": 48, "disagree": 0, "too_close_to_tell": 7}, "mean_difference": 0.0236, "mean_absolute_difference_as_percent_of_the_mean_size": 2.4, "mean_absolute_difference_in_changes_between_members_as_percent_of_their_mean_size": 20.7}, "CCSD(T) against ωB97M-V": {"on_each_member's_sign": {"agree": 3, "disagree": 0}, "on_each_pair's_order": {"agree": 3, "disagree": 0}, "mean_difference": 0.0633, "mean_absolute_difference_as_percent_of_the_mean_size": 3.0, "mean_absolute_difference_in_changes_between_members_as_percent_of_their_mean_size": 7.1}}}]}